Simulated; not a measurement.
{"title": "First ligand exchange, on hydroxylated monoclinic HfO₂(-111), with 2.3 terminal OH and 2.3 bridging OH per nm²: GeF₄ binds at O–H and loses F as HF", "sort": "first ligand exchange", "process": "Steps of this sort occur in a precursor's half-cycle of atomic layer deposition. These molecules and this surface are one of many combinations that were calculated for comparison, and need not be a working process.", "equation": "O–H* + GeF₄ → O–GeF₃* + HF", "notation": "A star marks what is bound to the surface.", "surface": "hydroxylated monoclinic HfO₂(-111), with 2.3 terminal OH and 2.3 bridging OH per nm²", "molecules": ["GeF₄, germanium tetrafluoride", "HF, hydrogen fluoride"], "series": [{"series": "on several surfaces: GeF₄ binds at X–H and loses F as HF", "what_changes": "the surface", "here": "hydroxylated monoclinic HfO₂(-111), with 2.3 terminal OH and 2.3 bridging OH per nm²"}, {"series": "on hydroxylated monoclinic HfO₂(-111), with 2.3 terminal OH and 2.3 bridging OH per nm²: MF₄ binds at O–H and loses F as HF", "what_changes": "the central atom M", "here": "Ge"}, {"series": "on hydroxylated monoclinic HfO₂(-111), with 2.3 terminal OH and 2.3 bridging OH per nm²: GeL₄ binds at O–H and loses L as HL", "what_changes": "the ligand L", "here": "F"}], "method": {"slab": "The slab was cut from the bulk crystal, with 3 trilayers, of which the lowest is held. Water was split on it, at places that were sought with the learned potential PET-MAD and ranked in r²SCAN+rVV10. Its back has the same ending, which is held too. The cell has r²SCAN+rVV10's own lattice constants. A terminal OH can lean over to bridge two Hf at almost no change of energy, so an adsorbate can move it. On the like face of ZrO₂ every OH is bridging. For this record DFT relaxed all but the 45 held atoms of the slab's 126 (Hf₃₆H₁₂O₇₈), in a periodic cell of 11.87 by 12.09 Å at 114° (1.31 nm²) that is 27.5 Å high. Any DFT that went into making the slab beforehand, as for its lattice constants, was done in our DFT code, another plane-wave PAW code.", "dft": "Plane-wave PAW DFT in VASP 6.6.1, with a cutoff of 500 eV, the Γ point alone, Gaussian smearing of 0.01 eV and a dipole correction. Each gas is one molecule in a box, at the same cutoff. The PAW datasets are VASP's F_GW_new, Ge_d, H_GW, Hf_sv_GW and O_GW_new, whose projectors are applied in real space on slabs. Structures were converged on r²SCAN+rVV10's own forces, to 0.03 eV/Å unless a doubt says otherwise, by our optimiser, in which a learned potential only chooses the next point. Each energy is then a single point from a fresh start, with its total moment held at a whole number. Where a closed shell on a slab had orbitals that polarise easily, or a narrow gap, a start with opposed moments was tried too, and a triplet if that won, if the gap was narrow or, in r²SCAN+rVV10, if one atom had filled and empty levels close together. A molecule with a small gap was tried at other total moments. Other methods began from r²SCAN+rVV10's moments, and on a slab kept an open shell's total. The lowest state is given, and that search can miss a lower one. The values in HSE06-D3(BJ), rev-vdW-DF2 and RPBE are such single points on r²SCAN+rVV10's structures, and not those methods' own minima or saddles. RPBE has no dispersion term, so can put a state that dispersion binds, as it does a large adsorbed molecule, far too high. Short launches in RPBE start each run, seed its spins, and print the charges of r²SCAN+rVV10's orbitals, which they then hold still. Their energies and forces, of which VASP can warn, aren't used.", "search": "Paths were searched with the potential PET-MAD (PET-MAD-S 1.6, learned from r²SCAN without spin), with D3(BJ) added. From 16 choices of reacting atoms it relaxed 224 poses with the bonds half made, tried to climb from 34 of them to saddles, and drove the bonds from 20 other starts, and found 33 paths, repeats included. The choices were of these sorts: at an OH bonded to one Hf, with that group's own hydrogen; at an OH bonded to two Hf, with that group's own hydrogen; at an OH bonded to two Hf, with the proton of a neighbour, an OH bonded to one Hf; at an OH bonded to one Hf, with the proton of a neighbour, an OH bonded to two Hf; at an O atom bonded to three Hf, with the proton of a neighbour, an OH bonded to two Hf; at an O atom bonded to three Hf, with the proton of a neighbour, an OH bonded to one Hf. A second learned potential made 172 further searches for saddles and relaxed 200 poses of the adsorbed gas. 4 of the lowest paths were then tried in DFT. The record gives one that runs downhill from the gas if there is one, and otherwise the lowest, preferring those without side reactions. Each saddle has a negative curvature in DFT, and was followed down on both sides. A lower path, or another reaction altogether, may exist. Any barrier between the gas and the path's start wasn't searched for in DFT.", "zero_point_terms": "They are harmonic, from the vibrations of 11 atoms at and around the reacting bonds, with all the others held. Each is for r²SCAN+rVV10's own states, and needn't suit a method whose value is between others. DFT's are from central differences of 0.03 Å, which soften the turning of an X–H, so that a free H₂'s or HF's reads up to about 200i cm⁻¹. "}, "known_errors": ["This sort of step missed our check against measurements. Against 4 measured apparent activation energies, of silanes with silica's OH and of water with Al–CH₃, with zero-point terms added, r²SCAN+rVV10 was off by 0.27 eV on average (31% of their mean size), and too low in 2. On the same structures the error was 0.26 eV (30%) in HSE06-D3(BJ), 0.28 eV (33%) in rev-vdW-DF2, 0.48 eV (56%) in RPBE. Of 5 differences over 0.3 eV between those cases, r²SCAN+rVV10 had the right sign in 3, and was off by 0.45 eV (55%) on average. One reference was measured in supercritical CO₂, and one is our slope through two measured rates. No barrier of a metal precursor, or on a nitride, was checked. As a rough test of energies, one molecule's ligand exchanges in r²SCAN+rVV10 released this share of a whole cycle's measured heat, which includes the film's condensation: 72% for Al₂O₃. These checks, and any counts of repeated searches, are from calculations in our DFT code, another code. On our DFT code's structures for 81 cases, VASP's barriers and energies differed from that code's by a mean 0.016 eV in r²SCAN+rVV10 (1.4% of their mean size), by 0.009 eV or less in HSE06-D3(BJ) and RPBE (under 1%), and by 0.031 eV in rev-vdW-DF2 (3%). In the 38 quickest of 64 cases that were repeated whole, r²SCAN+rVV10's values differed by a median 0.013 eV (1%). But three of those searches ended with another path or site, and had values up to fourfold, or 1.5 eV, apart.", "In 97 random steps of this kind, searched with one potential, a second search with twice the tries found a path more than 0.1 eV lower, or one with no barrier, in 16, where barriers averaged 0.9 eV. Three slower ones hadn't ended, and neither search can find a mechanism that wasn't among its routes.", "In our DFT code, a finer k-mesh moved barriers and reaction energies by under 0.01 eV on average (under 1%), and by 0.17 eV at most.", "Energies are electronic ones, extrapolated to no smearing, with no zero-point, thermal or entropy terms and no spin–orbit coupling. They hold for this slab and coverage, and the slab's size wasn't varied for this case."], "doubts": ["Some of these results are doubtful; see the notes after them."], "reacting_bonds": {"site_and_mechanism": "at an O atom bonded to three Hf, with the proton of a neighbour, an OH bonded to one Hf", "bonds_to_form": ["H124–F129", "Ge127–O109"], "bonds_to_break": ["O121–H124", "Ge127–F129"]}, "outcome": "One saddle was found on the path. The path's largest rise is from the adsorbed complex to the products apart.", "values": [{"quantity": "barrier", "definition": "The energy of the saddle less that of the adsorbed complex. The path itself starts 0.34 eV above the latter, and no barrier between those two was calculated.", "eV": {"r²SCAN+rVV10": 1.23, "HSE06-D3(BJ)": 1.02, "rev-vdW-DF2": 1.0, "RPBE": 0.74}, "agreement": "The slab's 3 methods with dispersion span 0.23 eV, or 19% of r²SCAN+rVV10's value.", "zero_point_term_to_add_eV": {"r²SCAN+rVV10": -0.03}}, {"quantity": "saddle's energy from the gas", "definition": "The energy of the saddle less that of the reactants apart. It's negative where the saddle lies below the gas's level.", "eV": {"r²SCAN+rVV10": -2.04, "HSE06-D3(BJ)": -1.83, "rev-vdW-DF2": -1.59, "RPBE": -0.26}, "agreement": "The slab's 3 methods with dispersion agree on the sign, and span 0.45 eV, or 22% of r²SCAN+rVV10's value. RPBE, without dispersion, has the same sign as r²SCAN+rVV10.", "zero_point_term_to_add_eV": {"r²SCAN+rVV10": 0.03}}, {"quantity": "reverse barrier", "definition": "The energy of the saddle less that of the path's end.", "eV": {"r²SCAN+rVV10": 0.66, "HSE06-D3(BJ)": 0.68, "rev-vdW-DF2": 0.6, "RPBE": 0.57}, "agreement": "The slab's 3 methods with dispersion span 0.08 eV, or 12% of r²SCAN+rVV10's value.", "zero_point_term_to_add_eV": {"r²SCAN+rVV10": 0.0}}, {"quantity": "largest rise", "definition": "Each method's own largest rise from one state to a later one, between the reactants and the products, among the states that it calculated. In r²SCAN+rVV10 it's from the adsorbed complex to the products apart.", "eV": {"r²SCAN+rVV10": 1.36, "HSE06-D3(BJ)": 1.02, "rev-vdW-DF2": 1.07, "RPBE": 0.74}, "agreement": "The slab's 3 methods with dispersion span 0.34 eV, or 25% of r²SCAN+rVV10's value.", "zero_point_term_to_add_eV": {"r²SCAN+rVV10": -0.1}}, {"quantity": "adsorption energy", "definition": "The energy of the adsorbed complex less that of the reactants apart. It's negative where the gas binds. In that state O109–Ge127 formed already, though none of the step's bonds has parted. Only places near the reacting sites were searched.", "eV": {"r²SCAN+rVV10": -3.27, "HSE06-D3(BJ)": -2.85, "rev-vdW-DF2": -2.59, "RPBE": -1.0}, "agreement": "The slab's 3 methods with dispersion agree on the sign, and span 0.68 eV, or 21% of r²SCAN+rVV10's value. RPBE, without dispersion, has the same sign as r²SCAN+rVV10.", "zero_point_term_to_add_eV": {"r²SCAN+rVV10": 0.06}}, {"quantity": "reaction energy", "definition": "The energy of the products apart less that of the reactants apart. It's negative where the step releases energy. The surface after was relaxed from this path's end, and may not be in its lowest form.", "eV": {"r²SCAN+rVV10": -1.91, "HSE06-D3(BJ)": -1.85, "rev-vdW-DF2": -1.52, "RPBE": -0.57}, "agreement": "The slab's 3 methods with dispersion agree on the sign, and span 0.39 eV, or 20% of r²SCAN+rVV10's value. RPBE, without dispersion, has the same sign as r²SCAN+rVV10.", "zero_point_term_to_add_eV": {"r²SCAN+rVV10": -0.04}}, {"quantity": "reaction energy before anything leaves", "definition": "The energy of the path's end less that of the reactants apart.", "eV": {"r²SCAN+rVV10": -2.7, "HSE06-D3(BJ)": -2.51, "rev-vdW-DF2": -2.19, "RPBE": -0.83}, "agreement": "The slab's 3 methods with dispersion agree on the sign, and span 0.51 eV, or 19% of r²SCAN+rVV10's value. RPBE, without dispersion, has the same sign as r²SCAN+rVV10.", "zero_point_term_to_add_eV": {"r²SCAN+rVV10": 0.03}}, {"quantity": "desorption energy of what leaves", "definition": "The energy of the products apart less that of the path's end. It includes the surface's relaxation afterwards, and no barrier to it was searched for.", "eV": {"r²SCAN+rVV10": 0.79, "HSE06-D3(BJ)": 0.67, "rev-vdW-DF2": 0.67, "RPBE": 0.26}, "agreement": "The slab's 3 methods with dispersion agree on the sign, and span 0.12 eV, or 15% of r²SCAN+rVV10's value. RPBE, without dispersion, has the same sign as r²SCAN+rVV10.", "zero_point_term_to_add_eV": {"r²SCAN+rVV10": -0.07}}], "rate_constants": {"about": "log₁₀ of rates in s⁻¹ over one saddle at one site, by harmonic transition-state theory. Each takes its method's energies, and r²SCAN+rVV10's quantum vibrations of the atoms that the zero-point terms cover, with those under 50 cm⁻¹ raised to that. The spread is that of the methods with dispersion. It isn't the whole error, since tunnelling, other paths, anharmonic motion and the other atoms' entropy are left out. None is given where a barrier is too low for the theory, or from a molecule that the method binds by under 3kT. They haven't been checked against measurements, and aren't rates of growth or etching.", "tables": [{"of": "From the adsorbed complex over the saddle. The molecule can desorb instead, so this doesn't rank gases by how readily they react. The products lie above this saddle, so the whole step can be far slower.", "rates": [{"celsius": 100, "log10_per_second": {"r²SCAN+rVV10": -4.0, "HSE06-D3(BJ)": -1.2, "rev-vdW-DF2": -0.9, "RPBE": 2.6}, "spread_in_decades": 3.1}, {"celsius": 200, "log10_per_second": {"r²SCAN+rVV10": -0.6, "HSE06-D3(BJ)": 1.6, "rev-vdW-DF2": 1.8, "RPBE": 4.6}, "spread_in_decades": 2.4}, {"celsius": 300, "log10_per_second": {"r²SCAN+rVV10": 1.6, "HSE06-D3(BJ)": 3.4, "rev-vdW-DF2": 3.6, "RPBE": 5.9}, "spread_in_decades": 2.0}, {"celsius": 400, "log10_per_second": {"r²SCAN+rVV10": 3.1, "HSE06-D3(BJ)": 4.7, "rev-vdW-DF2": 4.8, "RPBE": 6.8}, "spread_in_decades": 1.7}]}, {"of": "Backwards from the path's end over the saddle. The molecule can desorb instead, so this doesn't rank gases by how readily they react.", "rates": [{"celsius": 100, "log10_per_second": {"r²SCAN+rVV10": 3.4, "HSE06-D3(BJ)": 3.1, "rev-vdW-DF2": 4.2, "RPBE": 4.7}, "spread_in_decades": 1.1}, {"celsius": 200, "log10_per_second": {"r²SCAN+rVV10": 5.3, "HSE06-D3(BJ)": 5.1, "rev-vdW-DF2": 6.0, "RPBE": 6.3}, "spread_in_decades": 0.9}, {"celsius": 300, "log10_per_second": {"r²SCAN+rVV10": 6.6, "HSE06-D3(BJ)": 6.4, "rev-vdW-DF2": 7.1, "RPBE": 7.4}, "spread_in_decades": 0.7}, {"celsius": 400, "log10_per_second": {"r²SCAN+rVV10": 7.4, "HSE06-D3(BJ)": 7.3, "rev-vdW-DF2": 7.9, "RPBE": 8.1}, "spread_in_decades": 0.6}]}]}, "notes": ["A separate search over sites and conformers found no product of this equation alone that lies more than 0.05 eV below this path's.", "HSE06-D3(BJ)'s exact exchange is on VASP's coarser grid (PRECFOCK = Fast). "], "states": {"about": "All of these are r²SCAN+rVV10's, unless a key names another method. An atom's number is its place in the cell, and a bonded neighbour is any atom within about 1.3 times the sum of the covalent radii, which at a saddle can be a mere contact. Energies count from the surface before the step, with any arriving gas far away. An imaginary wavenumber is from DFT's curvature along a direction that the optimiser's model gave, so its size is roughly a lower limit. Stiff vibrations are the harmonic ones above 1300 cm⁻¹, of the atoms around the reacting bonds alone. A slab's gap and edges are those of the whole thin slab at its k-points, surface states and underside included, so they aren't the material's own. Where a molecule has no bound empty level, its LUMO is a state of its box. The dipole is the whole cell's, and is positive where its positive end is on top. Bader's charges are from VASP's smooth valence density, in basins that critic2 found, and in tests lay up to 0.23 e from those of our DFT code (about 6% of Si's, and 10% of H's). ", "in_order": [{"state": "the surface before the step", "is": "a minimum", "lengths_Å": {"O121–H124": 0.96}, "stiff_vibrations_per_cm": [3812], "bonded_neighbours_Å": {"O109": "Hf107 2.16, Hf100 2.16, Hf97 2.19", "O121": "H124 0.96, Hf97 2.04", "H124": "O121 0.96"}, "bader_charges_e": {"O109": -1.35, "O121": -1.29, "H124": 0.61}, "gap_eV": {"r²SCAN+rVV10": 4.84, "HSE06-D3(BJ)": 5.93}, "band_edges_from_the_vacuum_eV": {"r²SCAN+rVV10": {"highest_filled": -7.02, "lowest_empty": -2.18}, "HSE06-D3(BJ)": {"highest_filled": -7.75, "lowest_empty": -1.82}}, "dipole_e_Å": 0.01}, {"state": "the arriving gas", "is": "a molecule of GeF₄", "lengths_Å": {"Ge127–F129": 1.69}, "bonded_neighbours_Å": {"Ge127": "F131 1.69, F128 1.69, F129 1.69, F130 1.69", "F129": "Ge127 1.69"}, "bader_charges_e": {"Ge127": 2.69, "F129": -0.67}, "homo_lumo_gap_eV": {"r²SCAN+rVV10": 8.14, "HSE06-D3(BJ)": 9.74}}, {"state": "the adsorbed complex", "is": "a minimum off the path, the lowest that was found with the gas whole, which may lie at another site", "energy_eV": -3.27, "lengths_Å": {"Ge127–F129": 1.92, "F129–Hf107": 2.15, "Ge127–O109": 1.87}, "stiff_vibrations_per_cm": [3814], "bonded_neighbours_Å": {"Hf107": "O83 2.04, O96 2.06, O114 2.15, O116 2.17, O85 2.18, O109 2.32, F129 2.15", "O109": "Ge127 1.87, Hf97 2.22, Hf100 2.23, Hf107 2.32", "Ge127": "F131 1.72, F128 1.80, F130 1.85, F129 1.92, O109 1.87, O121 1.89", "F129": "Ge127 1.92, Hf107 2.15"}, "bader_charges_e": {"Hf107": 2.7, "O109": -1.33, "Ge127": 2.69, "F129": -0.75, "sum over the atoms from the gas": -0.3}, "gap_eV": {"r²SCAN+rVV10": 4.86, "HSE06-D3(BJ)": 5.95}, "dipole_e_Å": -0.09, "other_bonds_since_the_reactants": "Hf100–F130, Hf106–O122, Hf107–F129, Hf108–O123 and O121–Ge127 formed"}, {"state": "the path's start", "is": "a minimum", "energy_eV": -2.93, "lengths_Å": {"H124–F129": 2.96, "Ge127–O109": 1.87, "O121–H124": 0.96, "Ge127–F129": 1.82}, "other_bonds_since_the_reactants": "Hf100–F128, Hf107–F130 and O121–Ge127 formed"}, {"state": "the saddle", "is": "a saddle", "energy_eV": -2.04, "lengths_Å": {"H124–F129": 1.4, "Ge127–O109": 1.85, "O121–H124": 1.05, "Ge127–F129": 2.47}, "angles_deg": {"O121–H124–F129": 141, "Ge127–F129–H124": 60, "F129–Ge127–O109": 110}, "imaginary_wavenumber_per_cm": 214, "stiff_vibrations_per_cm": [2492], "bonded_neighbours_Å": {"O109": "Ge127 1.85, Hf97 2.25, Hf100 2.26, Hf107 2.30", "O121": "H124 1.05, Ge127 1.81, Hf97 2.20", "H124": "O121 1.05", "Ge127": "F131 1.70, F128 1.83, F130 1.88, O121 1.81, O109 1.85", "F129": "none"}, "bader_charges_e": {"O109": -1.33, "O121": -1.3, "H124": 0.69, "Ge127": 2.61, "F129": -0.78}, "gap_eV": {"r²SCAN+rVV10": 4.75, "HSE06-D3(BJ)": 5.9}, "dipole_e_Å": -0.61, "other_bonds_since_the_reactants": "Hf100–F128, Hf107–F130 and O121–Ge127 formed"}, {"state": "the path's end", "is": "a minimum", "energy_eV": -2.7, "lengths_Å": {"H124–F129": 1.01, "Ge127–O109": 1.84, "O121–H124": 1.45, "Ge127–F129": 4.03}, "stiff_vibrations_per_cm": [2341], "bonded_neighbours_Å": {"O109": "Ge127 1.84, Hf107 2.26, Hf100 2.27, Hf97 2.31", "O121": "Ge127 1.75, Hf97 2.12", "H124": "F129 1.01", "Ge127": "F131 1.71, F128 1.84, F130 1.88, O121 1.75, O109 1.84", "F129": "H124 1.01, Hf108 2.57"}, "bader_charges_e": {"O109": -1.33, "O121": -1.29, "H124": 0.76, "Ge127": 2.6, "F129": -0.81}, "gap_eV": {"r²SCAN+rVV10": 4.74, "HSE06-D3(BJ)": 5.89}, "dipole_e_Å": -0.35, "other_bonds_since_the_reactants": "Hf100–F128, Hf107–F130, Hf108–F129 and O121–Ge127 formed"}, {"state": "the surface after the step", "is": "a minimum", "lengths_Å": {"Ge127–O109": 1.84}, "bonded_neighbours_Å": {"O109": "Ge127 1.84, Hf100 2.24, Hf107 2.24, Hf97 2.36", "O121": "Ge127 1.73, Hf97 2.07", "Ge127": "F131 1.71, F128 1.85, F130 1.89, O121 1.73, O109 1.84"}, "bader_charges_e": {"O109": -1.33, "O121": -1.26, "Ge127": 2.58}, "gap_eV": {"r²SCAN+rVV10": 4.81, "HSE06-D3(BJ)": 5.93}, "band_edges_from_the_vacuum_eV": {"r²SCAN+rVV10": {"highest_filled": -7.61, "lowest_empty": -2.81}, "HSE06-D3(BJ)": {"highest_filled": -8.37, "lowest_empty": -2.44}}, "dipole_e_Å": -0.41, "other_bonds_since_the_reactants": "Hf100–F128, Hf107–F130 and O121–Ge127 formed"}, {"state": "the leaving gas", "is": "a molecule of HF", "lengths_Å": {"H124–F129": 0.92}, "stiff_vibrations_per_cm": [4057], "bonded_neighbours_Å": {"H124": "F129 0.92", "F129": "H124 0.92"}, "bader_charges_e": {"H124": 0.77, "F129": -0.77}, "homo_lumo_gap_eV": {"r²SCAN+rVV10": 9.72, "HSE06-D3(BJ)": 10.73}}]}, "structures": {"about": "Positions in Å of the reacting groups and the atoms that hold them, with the vacuum along +z. The slab is periodic in its plane, so two bonded atoms may be printed a cell apart. The minima and saddles are r²SCAN+rVV10's.", "the path's start": "Hf97 -3.66 9.38 14.68; Hf100 -1.10 6.81 14.92; Hf107 -0.56 10.94 15.16; Hf108 -6.86 7.16 15.05; O109 -1.64 8.92 15.42; O121 -3.35 10.07 16.73; H124 -3.94 10.45 17.38; Ge127 -1.97 8.88 17.26; F128 -0.76 7.48 17.15; F129 -3.23 7.59 17.07; F130 -0.91 10.47 17.23; F131 -2.05 8.98 18.97", "the saddle": "Hf97 -3.66 9.36 14.68; Hf100 -1.09 6.78 14.89; Hf107 -0.57 10.95 15.13; Hf108 -6.85 7.15 15.06; O109 -1.58 8.91 15.44; O121 -3.60 9.43 16.88; H124 -4.04 8.60 17.33; Ge127 -1.91 8.88 17.26; F128 -1.10 7.24 17.10; F129 -3.75 7.30 17.77; F130 -1.19 10.61 17.16; F131 -1.68 8.91 18.95", "the path's end": "Hf97 -3.69 9.32 14.68; Hf100 -1.09 6.76 14.87; Hf107 -0.59 10.94 15.12; Hf108 -6.85 7.18 15.14; O109 -1.54 8.91 15.43; O121 -3.74 8.92 16.76; H124 -5.07 8.54 17.19; Ge127 -2.05 8.87 17.20; F128 -1.41 7.15 17.10; F129 -6.03 8.24 17.33; F130 -1.45 10.64 17.12; F131 -1.83 8.87 18.89"}, "notes_on_the_results": {"doubts": ["By the adsorbed complex, Hf106–O122 formed too. The equation doesn't show that, and the energies include it."]}, "run_times": ["search for the step's paths with the learned potential PET-MAD and D3(BJ) (131 atoms): 8,092 s on 16 vCPUs (AMD EPYC).", "first guesses at the step's saddles with the learned potential PET-MAD and D3(BJ) (131 atoms): 790 s on 16 vCPUs (AMD EPYC).", "searches for saddles and their ends with a learned potential, and not DFT, 3 runs (131 atoms): 35 to 532 s each on one shared H100.", "turning groups about their bonds, with no energies: 3 s on 4 vCPUs (Intel Xeon).", "relaxations with a learned potential, and not DFT, 2 runs (129 to 131 atoms): 47 to 79 s each on one shared H100.", "checks of the proposed structures with the learned potential PET-MAD and D3(BJ), 2 runs (131 atoms): 52 to 402 s each on 8 vCPUs (AMD EPYC, Intel Xeon).", "r²SCAN+rVV10 relaxation in VASP, with the learned potential PET-MAD choosing the steps, 9 runs (126 to 131 atoms): 518 to 1,545 s each on 32 vCPUs (AMD EPYC, Intel Xeon).", "r²SCAN+rVV10 single point in VASP, after a rough start in RPBE, 12 runs (126 to 131 atoms): 381 to 655 s each on 32 vCPUs (AMD EPYC, Intel Xeon).", "r²SCAN+rVV10 relaxation of a molecule in VASP, with the learned potential PET-MAD choosing the steps, 2 runs (2 to 5 atoms): 65 to 210 s each on 8 vCPUs (Intel Xeon).", "r²SCAN+rVV10 single point of a molecule in VASP, after a rough start in RPBE, 2 runs (2 to 5 atoms): 90 to 108 s each on 8 vCPUs (Intel Xeon).", "r²SCAN+rVV10 search for saddles and their ends in VASP, with the learned potential PET-MAD choosing the steps (131 atoms): 11,505 s on 32 vCPUs (AMD EPYC).", "search for the lowest product with the learned potential PET-MAD and D3(BJ) (131 atoms): 345 s on 16 vCPUs (Intel Xeon).", "rev-vdW-DF2 single point of a molecule in VASP, after a rough start in RPBE, 2 runs (2 to 5 atoms): 36 to 58 s each on 8 vCPUs (AMD EPYC).", "RPBE single point of a molecule in VASP, after a rough start in RPBE, 2 runs (2 to 5 atoms): 19 to 29 s each on 8 vCPUs (AMD EPYC).", "HSE06-D3(BJ) single point of a molecule in VASP, after a rough start in RPBE, 2 runs (2 to 5 atoms): 21 to 36 s each on 8 vCPUs (Intel Xeon).", "rev-vdW-DF2 single point in VASP, after a rough start in RPBE, 5 runs (126 to 131 atoms): 402 to 797 s each on 16 vCPUs (AMD EPYC, Intel Xeon).", "RPBE single point in VASP, after a rough start in RPBE, 5 runs (126 to 131 atoms): 376 to 753 s each on 16 vCPUs (AMD EPYC).", "HSE06-D3(BJ) single point in VASP, after a rough start in RPBE, 5 runs (126 to 131 atoms): 980 to 2,756 s each on 32 vCPUs (AMD EPYC, Intel Xeon).", "r²SCAN+rVV10 force constants by finite differences in VASP, 5 runs (126 to 131 atoms): 5,528 to 13,840 s each on 32 vCPUs (AMD EPYC, Intel Xeon).", "r²SCAN+rVV10 force constants by finite differences in VASP, 2 runs (2 to 5 atoms): 281 to 1,181 s each on 8 vCPUs (AMD EPYC)."]}